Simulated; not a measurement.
{"formula": "La2Ni4ZnGa3", "space_group": "P-4m2", "property": "relaxed structure and formation energy", "method": {"name": "r²SCAN", "program": "dft", "known_error": "On alloys and other crystals with few anions or none in our tests, it missed measured formation enthalpies by 0.05 eV per atom and volumes by 1.5% on average. Its competing phases and elements may have used any of our builds. Put on one zero, their energies agreed within 0.13 meV per atom in nine of ten, but about one magnetic run in fifty ended in another state."}, "notes": ["A learned potential took the relaxation's first steps, and DFT finished it. No distortion of lower symmetry was looked for, except any that an order of spins or orbitals brings, so the crystal may be unstable against one.", "The hull is built from a list of measured and predicted phases of these elements, in the same method. Most of those were relaxed by a learned potential and then loosely by DFT, which in a few left the potential's cell as it was.", "In our tests the cohesive energies of 22 transition metals missed by 0.4 eV per atom on average, and a compound carries its elements' errors in proportion.", "The states at the Fermi level are averaged over about 0.1 eV.", "A label such as Ni1 counts that element's sites, in the structure's order.", "Our list of phases has no other structure of this formula, so none was compared."], "values": {"formation_energy_eV_per_atom": -0.505, "energy_above_hull_meV_per_atom": 26, "cohesive_energy_eV_per_atom": 4.15, "band_gap_eV": 0.0, "states_at_fermi_level_per_eV_per_atom": 0.73, "unenhanced_sommerfeld_coefficient_mJ_per_K2_per_mol_of_atoms": 1.73, "density_g_per_cm3": 7.56, "volume_Å3_per_atom": 17.28, "magnetic_order": "none", "dimensions_of_bonding": 3, "is_polar": false, "nearest_neighbours_Å": {"Ni–Ga": 2.41, "Ni–Zn": 2.45, "La–Ni": 3.17}, "neighbours": {"La": "8 Ni (4 at 3.17 and 4 at 3.23 Å), 6 Ga (4 at 3.23 and 2 at 3.25 Å) and 2 Zn at 3.25 Å", "Ni1 and Ni2": "4 Ga at 2.41 Å, 4 Ni at 2.99 Å and 4 La at 3.17 Å", "Ni3": "3 Ga (1 at 2.43 and 2 at 2.45 Å), 2 Zn at 2.45 Å and 4 La at 3.23 Å", "Zn": "4 Ni at 2.45 Å, 4 Ga at 2.99 Å and 4 La at 3.25 Å", "Ga1": "4 Ni at 2.45 Å, 4 Zn at 2.99 Å and 4 La at 3.25 Å", "Ga2": "5 Ni (4 at 2.41 and 1 at 2.43 Å) and 4 La at 3.23 Å"}, "shortest_distances_of_other_pairs_Å": {"Ga–Ga": 3.77}, "lowest_mixture_of_other_formulas": [{"formula": "LaNiGa2", "space_group": "Cmmm", "share_of_atoms": 0.4, "formation_energy_eV_per_atom": -0.672, "structure_is_from": "the Materials Project"}, {"formula": "LaNi3Zn2", "space_group": "P6/mmm", "share_of_atoms": 0.3, "formation_energy_eV_per_atom": -0.365, "structure_is_by_analogy": true}, {"formula": "LaNi2Ga3", "space_group": "Cmcm", "share_of_atoms": 0.15, "formation_energy_eV_per_atom": -0.612, "structure_is_by_analogy": true}, {"formula": "LaNi4Ga", "space_group": "Cmmm", "share_of_atoms": 0.15, "formation_energy_eV_per_atom": -0.408, "structure_is_by_analogy": true}], "energy_above_that_mixture_meV_per_atom": 26}, "structure": {"cell": {"a": 4.233, "c": 9.646}, "sites": [["La", "2g", 0, 0.5, 0.2449], ["Ni", "1a", 0, 0, 0], ["Ni", "1b", 0.5, 0.5, 0], ["Ni", "2g", 0, 0.5, 0.6289], ["Zn", "1c", 0.5, 0.5, 0.5], ["Ga", "1d", 0, 0, 0.5], ["Ga", "2g", 0, 0.5, 0.8813]], "relaxed_in": "r²SCAN", "before_relaxation": {"source": "a calculated one from the Alexandria database", "space_group": "P-4m2", "cell": {"a": 4.269, "c": 9.704}, "sites": [["La", "2g", 0, 0.5, 0.2437], ["Ni", "1a", 0, 0, 0], ["Ni", "1b", 0.5, 0.5, 0], ["Ni", "2g", 0, 0.5, 0.6302], ["Zn", "1c", 0.5, 0.5, 0.5], ["Ga", "1d", 0, 0, 0.5], ["Ga", "2g", 0, 0.5, 0.8812]]}}, "notes_on_the_results": {"notes": ["The formation energy is relative to double hcp La, ferromagnetic fcc Ni, hcp Zn and α-Ga.", "No lower state came from starting with parallel or opposed spins."]}, "run_times": {"relaxation_and_ground_state": ["The learned potential PET-OMat, first guess at the structure, which DFT may not use (10 atoms): 7 s on 4 vCPUs (AMD EPYC).", "r²SCAN single point, 10 runs: from 14 s (10 atoms, 196 k-points, light settings) to 66 s (20 atoms, 98 k-points, spin-polarised, light settings) on 4 vCPUs (AMD EPYC), summing to 4.2 min.", "r²SCAN single point, 2 runs (20 atoms, spin-polarised, light settings): 31 s (108 k-points) and 41 s (128 k-points) on 16 vCPUs (AMD EPYC).", "r²SCAN relaxation (10 atoms, 216 k-points, 5 steps): 30 s on 4 vCPUs (AMD EPYC).", "r²SCAN single point with band energies (10 atoms, 256 k-points, bands at 144 k-points): 14 s on 16 vCPUs (AMD EPYC).", "Together these used 42 vCPU-minutes."]}}